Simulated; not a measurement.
{"formula": "Ba3Hf2Se7", "space_group": "I4/mmm", "property": "lattice thermal conductivity", "of": {"temperature_K": 300}, "method": {"name": "harmonic phonons by finite displacements in r²SCAN+rVV10", "program": "Our DFT code for the forces and phonopy 4.13 for the interpolation, with our own scripts for the force constants and sums", "known_error": "In our tests of r²SCAN, 11 of 136 crystals with a measured structure had an imaginary mode, and in 7 crystals whose lowest mode was at 20i to 73i cm⁻¹, VASP's lay within 9 cm⁻¹ of it."}, "notes": ["Wavevectors q are in the reciprocal axes of the conventional cell.", "The values leave out spin–orbit coupling."], "caution": "Some of these results are doubtful; see the notes after them.", "values": {"conductivity_W_per_m_K": null}, "structure": {"cell": {"a": 5.172, "c": 26.568}, "sites": [["Ba", "2a", 0, 0, 0], ["Ba", "4e", 0, 0, 0.1804], ["Hf", "4e", 0, 0, 0.3991], ["Se", "2b", 0, 0, 0.5], ["Se", "4e", 0, 0, 0.3008], ["Se", "8g", 0, 0.5, 0.0958]], "relaxed_in": "r²SCAN+rVV10", "starting_structure": "a calculated one from the Alexandria database"}, "ground_state": {"method": "r²SCAN+rVV10", "program": "our DFT code", "energy_above_hull_meV_per_atom": 50, "magnetic_order": "none"}, "notes_on_the_results": {"notes": ["No conductivity was calculated, since the Boltzmann equation needs every phonon to be real.", "There are imaginary modes at 2 of the 4 wavevectors that were calculated. The lowest calculated mode is 47i cm⁻¹ at q = (1/2, 1/2, 0). It has 92% of its kinetic energy on Se. Se moves furthest. So the crystal would distort at 0 K, unless zero-point motion prevents it. Heat can make such a structure stable, which harmonic phonons can't show.", "The remaining notes are on the crystal's structure and ground state.", "At its size, the gap in r²SCAN+rVV10 is typically 20 to 40% too narrow, by our tests, and can be under half the real one."]}, "run_times": {"this_property": ["Our DFT code, r²SCAN+rVV10 single point (12 atoms, 200 k-points): 31 s on 4 vCPUs (AMD EPYC).", "Our DFT code, r²SCAN+rVV10 single point, 37 runs: from 38 s (12 atoms, 200 k-points) to 1.8 min (24 atoms, 100 k-points) on 16 vCPUs, summing to 47 min.", "Our DFT code, r²SCAN DFPT permittivity and Born charges with their ground state (12 atoms, 72 k-points, 243-point k-mesh for the density and further k-points of its own for the field's response): 2.7 min on 16 vCPUs (AMD EPYC).", "phonopy, phonon spectrum and thermal properties from given force constants (12 atoms): 3 s on 4 vCPUs (AMD EPYC).", "phonopy, phonon density of states from given force constants (12 atoms): 2 s on 4 vCPUs (AMD EPYC).", "Together these used 13 vCPU-hours."]}}